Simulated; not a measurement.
{"formula": "Bi2O2(SeO3)", "space_group": "Aem2", "property": "point defect", "of": {"defect": "Zr on Bi's site", "site": ["Bi", "8d", 0.1113, 0.0851, 0.4653]}, "method": {"name": "HSE06 supercell at one k-point, with the atoms held where r²SCAN+rVV10 left them after a search in PBEsol, and corrected for its size", "program": "VASP 6.6.1, with our DFT code for the band gap and the permittivities, and pydefect 0.10.1 for the correction", "known_error": "Twenty donors' levels were 0.13 eV from measured ones on average, but the eight deeper than 0.1 eV were 0.3 off and the worst 1.2."}, "notes": ["Where Zr has a partly filled d or f shell, its levels are less sure, since its structures and spins are r²SCAN's, and a hybrid too can misplace such a shell.", "In such a compound of Bi, HSE06's gap may be too wide as well as too narrow, and the levels' depths err with it.", "The remaining notes are on the crystal's structure and ground state.", "Without spin–orbit coupling, a wide gap in r²SCAN+rVV10 of an oxide of Bi is typically within about 10% of the measured edge of absorption.", "With spin–orbit coupling a gap in r²SCAN+rVV10 is usually too narrow, so it needn't be nearer the real one than the gap without."], "caution": "Some of these results are doubtful; see the notes after them.", "values": {"host_band_gap_eV": 4.06, "stable_charges": [1, 0], "further_charges_may_be_stable": true, "transition_levels": [{"charges": "+1/0", "above_valence_band_eV": 3.05, "below_conduction_band_eV": 1.01}]}, "structure": {"cell": {"a": 11.324, "b": 16.244, "c": 5.475}, "sites": [["Bi", "4c", 0.1193, 0.25, 0], ["Bi", "4c", 0.379, 0.25, 0.4682], ["Bi", "8d", 0.1113, 0.0851, 0.4653], ["Se", "8d", 0.3599, 0.0852, 0.9533], ["O", "4a", 0, 0, 0.2499], ["O", "4c", 0.2045, 0.25, 0.3635], ["O", "8d", 0.0109, 0.1625, 0.1958], ["O", "8d", 0.2301, 0.0548, 0.0796], ["O", "8d", 0.3029, 0.1565, 0.7525], ["O", "8d", 0.4221, 0.1452, 0.1732]], "relaxed_in": "r²SCAN+rVV10", "starting_structure": "a measured one from the Crystallography Open Database"}, "ground_state": {"method": "r²SCAN+rVV10", "program": "our DFT code", "energy_above_hull_meV_per_atom": 0, "magnetic_order": "none"}, "notes_on_the_results": {"notes": ["Charges from +1 to −1 were calculated, in a supercell of 96 atoms whose images lie 11.3 Å apart. There, at one mean-value k-point, away from Γ, VASP relaxed eleven defect structures with PBEsol, and then, with r²SCAN+rVV10, the best at each charge that the defect held. A relaxation stops, often at its first step in the second functional, once it is predicted to gain under 4 meV more in the first or 8 meV in the second, and that gain is counted. One that runs out of steps may have up to 50 meV left. The size correction (after Kumagai and Oba) uses a static permittivity taken as 14 to 117 by axis. In our DFT code's perturbation theory with r²SCAN a polar vibration is too near zero in frequency to fix the permittivity, and that vibration is taken as real and very soft. Of three sites it is on the one that is lowest at a charge of +1, by 0.01 and 0.30 eV in PBEsol. Its other charges were started only there, and on another site its levels may differ.", "VASP then ran HSE06 on three of the defect's structures and on the perfect cell, with the atoms held. Those are the states that were stable in r²SCAN or might become so, and the hybrid hasn't tested any other charge. The valence-band top is the perfect cell's highest level, moved by r²SCAN's step from its k-point to the true top, and the gap of 4.1 eV is HSE06's by our DFT code. These values leave out spin–orbit coupling, which narrows the ground state's gap by 0.34 eV.", "As the Fermi level rises through the gap, the defect's charge goes from +1 to 0. (+1/0) lies 3.05 eV above the valence-band top and 1.01 eV below the conduction-band bottom. No negative state was found to be stable in the gap (but no starting structure put a second electron into the first one's distortion).", "Counting from the valence-band top, the study from r²SCAN+rVV10's energies, in the same gap, has (+1/0) at 2.55 eV. That study's energy at a charge of 0 isn't plain r²SCAN's, whose self-interaction tends to spread a carrier. The trapped electron's energy is taken from its orbital, as calculated in the same structure without that carrier. Not all of that study's levels are settled.", "At a charge of +1, it has 7 O at 2.05 to 2.38 Å, where Bi had 5 O at 2.21 to 2.55 Å, and 2 O atoms have moved 0.7 to 0.8 Å towards the defect's site. At a charge of 0, with one unpaired electron and 55% of the atoms' spin on one Se, it has 7 O at 2.03 to 2.34 Å, where Bi had 5 O at 2.21 to 2.55 Å, and one O atom has moved 1.0 Å towards the defect's site.", "At a charge of 0, HSE06 leaves a force of 1.0 eV/Å, net of any in the perfect cell, on an atom, so that state might gain up to some tenths of an eV by relaxing. With self-interaction taken out, the study in r²SCAN traps an electron 1.51 eV from the conduction-band bottom, at a charge of 0. Methods can differ by half an eV or more on such a carrier, even on one structure.", "Places off the site weren't searched at a charge of +1, and so small an ion may lie lower at one. Only the nearest neighbours are listed, so longer bonds may be left out.", "The remaining notes are on the crystal's structure and ground state.", "The ground state's band edges weren't searched for again with spin–orbit coupling, so its gap with that may be too wide."]}, "run_times": {"this_property": ["Our DFT code, r²SCAN single point, 2 runs (32 atoms): 33 s (24 k-points) and 1.7 min (96 k-points) on 4 vCPUs (Intel Xeon 6975P-C).", "Our DFT code, r²SCAN single point with band energies, 4 runs (32 atoms): from 38 s (24 k-points, bands at 15 k-points) to 1.9 min (24 k-points, bands at 50 k-points) on 4 vCPUs, summing to 4.9 min.", "Our DFT code, HSE06 single point with band energies (32 atoms, 12 k-points, bands at 3 k-points): 2.4 min on 16 vCPUs (AMD EPYC).", "Our DFT code, r²SCAN DFPT Γ-point phonons, permittivity and Born charges with their ground state (32 atoms, 24 k-points, further k-points of its own for the field's response): 2.2 min on 16 vCPUs (AMD EPYC).", "Our DFT code, r²SCAN DFPT Γ-point phonons with their ground state (32 atoms, 80 k-points): 7.8 min on 16 vCPUs (Intel Xeon).", "pydefect, finite-size charge corrections, 17 runs: 2 to 4 s each on 4 vCPUs, summing to 48 s.", "Its runs, timed or not, include those on the perfect crystal, and the semilocal search for the defect's structures."]}}